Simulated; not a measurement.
{"formula": "Li4Cu3MnO8", "space_group": "R-3m", "property": "orbital make-up of the electronic states", "method": {"name": "r²SCAN+U (U = 3 eV on Cu and 1.7 eV on Mn), with Löwdin's projections of the states", "program": "our DFT code", "known_error": "In our tests on eleven compounds of Cr to Ni, VASP's U, which acts on other orbitals than our DFT code's, gave the d states 1 to 9 points more of the valence edge, in one made the lowest empty state another band's, and moved the d states' centre up by up to 0.4 eV and the anion's p down by up to 0.6 in the five where those were compared, while another choice of orbitals often changes a share by 10 to 60% of itself."}, "notes": ["Our DFT code projects the states on free atoms' orbitals, made orthogonal by Löwdin's method, and our own script averages over energy, so counts and shares are approximate.", "A shell's centre is the mean energy of the middle 80% of its filled states, over all its element's atoms, and its marks are the means around their 10% and 90% points. Its count includes its share of the bonds, so a formally empty shell has one too.", "What a shell has below the lowest energy that is counted, as in the 2s bands of N, O and F, is left out, so its count can be short.", "Energies are from the Fermi level, and states are counted down to −12 eV. A shell may have gaps between its marks, so its centre is a mean and needn't be a level. Weight in a distant band can pull a mark far out, and the centre too.", "The U lowers the filled states of the shell that it acts on and raises the empty ones, so these figures depend on its size.", "Densities of states are of both spins, and are converged to about 5%, except beside narrow peaks and in dips. Those at the Fermi level are averaged over about 0.1 eV, so beside a steep edge they take in its tail.", "The rest of the states lies in shells that aren't named, such as most elements' outer s, or in no orbital, as between the atoms. Most metals' empty p shells aren't projected on, so their neighbours' counts and shares take in part of that weight.", "The remaining notes are on the crystal's structure and ground state.", "r²SCAN+U can choose the wrong magnetic order, or give one to a crystal that really has none."], "caution": "The crystal's structure or ground state is in some doubt; see the notes after the results.", "values": {"filled_shells": {"Cu 3d": {"electrons_per_atom": 9.1, "centre_eV": -4.94, "lower_mark_eV": -6.8, "upper_mark_eV": -2.5}, "Mn 3d": {"electrons_per_atom": 4.8, "centre_eV": -5.05, "lower_mark_eV": -7.0, "upper_mark_eV": -2.5}, "O 2p": {"electrons_per_atom": 5.1, "centre_eV": -3.7, "lower_mark_eV": -6.5, "upper_mark_eV": -1.5}}, "states_at_the_fermi_level_per_eV_per_atom": 0.26, "mean_states_per_eV_per_atom_in_ranges_from_the_fermi_level": {"−1.5 to 0 eV": 0.24, "−0.3 to 0 eV": 0.21, "0 to 0.3 eV": 0.25, "0 to 1.5 eV": 0.21}, "shares_at_the_fermi_level_percent": {"O 2p": 49, "Cu 3d": 47, "the rest": 4}, "states_at_the_fermi_level_per_eV_per_atom_of_its_element": {"Cu 3d": 0.66, "Mn 3d": 0.007, "O 2p": 0.26}}, "structure": {"cell": {"a": 5.801, "c": 14.208}, "sites": [["Li", "3a", 0, 0, 0], ["Li", "9e", 0.5, 0, 0], ["Cu", "9d", 0.5, 0, 0.5], ["Mn", "3b", 0, 0, 0.5], ["O", "6c", 0, 0, 0.2389], ["O", "18h", 0.156, 0.844, 0.577]], "relaxed_in": "r²SCAN+U (U = 3 eV on Cu and 1.7 eV on Mn)", "starting_structure": "a calculated one from the Alexandria database"}, "ground_state": {"method": "r²SCAN+U", "program": "our DFT code", "energy_above_hull_meV_per_atom": 52, "magnetic_order": "antiferromagnetic", "kind_of_order_is_decided_in_this_method": false}, "notes_on_the_results": {"notes": ["Within 1.5 eV of the Fermi level the density of states, per eV and atom and averaged over about 0.1 eV, is highest (0.81) at the lower end of that range. Unaveraged, it is under 0.002, as in a gap or a very light band, from about −0.88 to −0.28 eV.", "The remaining notes are on the crystal's structure and ground state.", "The magnetic order is undecided, since the lowest states are too close to rank with confidence.", "The Mn ions lie on a symmetry axis and, by a rough count from the net moment, may have their d level partly filled. Uniform strains that split it led to no clearly lower state, but no run started from a Jahn–Teller distortion that alternates from ion to ion. So r²SCAN+U could have missed a gap that needs such a distortion, or an order of the orbitals or charges.", "The electrons with a U may settle in several states, and this is the lowest that a search found in this cell.", "The ground state's Fermi level lies about 0.3 eV above a gap of about 0.7 eV, with 2 electrons between them for every 32 atoms, and about 0.4 eV below a gap of about 0.3 eV, with 4 holes between them for every 32 atoms.", "The crystal comes out as a metal with its U, which suits insulators: a U favours moments, and an order of charges or orbitals that would open a gap can be missed."]}, "run_times": {"this_property": ["Our DFT code, r²SCAN+U single point with density of states (32 atoms, 7×7×7 k-mesh, 13×13×13 k-mesh for the density of states, spin-polarised): 3.9 min on 16 vCPUs (Intel Xeon)."]}}